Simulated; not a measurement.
{"series": "Ions by the loss of OtBu from Mg(OtBu)X, in the gas", "what_changes": "the ligand X", "about": "These values are gathered from the members' own records, and the series may have further members that aren't given here. A pair of members is compared in the methods that have both. The methods disagree on it if two put it in opposite orders, each by more than any stated margin, and it's otherwise too close to tell if one is within that margin. Signs are counted likewise. A percentage is null where the mean size is within the margin. Agreement between methods doesn't show that they're right.", "quantities": [{"quantity": "the threshold at 0 K of dissociative attachment, with the electron on what is lost, in eV", "methods_and_checks": ["A threshold is the least energy that an electron has to bring for the parts at rest, with no barrier or resonance calculated, and a negative one means that the step gives out energy. Single points in PySCF, in a triple-zeta basis with diffuse functions (quadruple zeta for CCSD(T)), on ωB97X-D3(BJ) structures, with a shared spin–orbit shift and, unless the value is vertical, zero-point energy. A member may never have been made. Each ion has the lowest form that any start reached. Other isomers weren't searched for, and may lie lower. Thresholds of attachment aren't checked against measurements."], "members": [{"member": "e⁻ + MgCp(OtBu) → MgCp + OtBu⁻ (X = Cp)", "ωB97M-V": 2.44, "PBE0-D3(BJ)": 2.24, "r²SCAN-D4": 2.21, "B2GP-PLYP-D3(BJ)": 2.39}, {"member": "e⁻ + MgCl(OtBu) → MgCl + OtBu⁻ (X = Cl)", "ωB97M-V": 2.38, "PBE0-D3(BJ)": 2.19, "r²SCAN-D4": 2.16, "B2GP-PLYP-D3(BJ)": 2.33, "CCSD(T)": 2.41}, {"member": "e⁻ + Mg(NH2)(OtBu) → Mg(NH2) + OtBu⁻ (X = NH2, amido)", "ωB97M-V": 2.46, "PBE0-D3(BJ)": 2.26, "r²SCAN-D4": 2.22, "B2GP-PLYP-D3(BJ)": 2.41, "CCSD(T)": 2.46}, {"member": "e⁻ + Mg(OH)(OtBu) → Mg(OH) + OtBu⁻ (X = OH, hydroxo)", "ωB97M-V": 2.39, "PBE0-D3(BJ)": 2.2, "r²SCAN-D4": 2.16, "B2GP-PLYP-D3(BJ)": 2.34, "CCSD(T)": 2.4}], "agreement": {"margin": 0.05, "all methods": {"on_each_member's_sign": {"agree": 4, "disagree": 0}, "on_each_pair's_order": {"agree": 1, "disagree": 0, "too_close_to_tell": 5}}, "PBE0-D3(BJ) against ωB97M-V": {"on_each_member's_sign": {"agree": 4, "disagree": 0}, "on_each_pair's_order": {"agree": 2, "disagree": 0, "too_close_to_tell": 4}, "mean_difference": -0.195, "mean_absolute_difference_as_percent_of_the_mean_size": 8.1, "mean_absolute_difference_in_changes_between_members_as_percent_of_their_mean_size": null}, "r²SCAN-D4 against ωB97M-V": {"on_each_member's_sign": {"agree": 4, "disagree": 0}, "on_each_pair's_order": {"agree": 2, "disagree": 0, "too_close_to_tell": 4}, "mean_difference": -0.23, "mean_absolute_difference_as_percent_of_the_mean_size": 9.5, "mean_absolute_difference_in_changes_between_members_as_percent_of_their_mean_size": null}, "B2GP-PLYP-D3(BJ) against ωB97M-V": {"on_each_member's_sign": {"agree": 4, "disagree": 0}, "on_each_pair's_order": {"agree": 3, "disagree": 0, "too_close_to_tell": 3}, "mean_difference": -0.05, "mean_absolute_difference_as_percent_of_the_mean_size": 2.1, "mean_absolute_difference_in_changes_between_members_as_percent_of_their_mean_size": null}, "CCSD(T) against ωB97M-V": {"on_each_member's_sign": {"agree": 3, "disagree": 0}, "on_each_pair's_order": {"agree": 1, "disagree": 0, "too_close_to_tell": 2}, "mean_difference": 0.0133, "mean_absolute_difference_as_percent_of_the_mean_size": 0.6, "mean_absolute_difference_in_changes_between_members_as_percent_of_their_mean_size": 37.5}}}, {"quantity": "the threshold at 0 K of dissociative ionisation, in eV", "methods_and_checks": ["A threshold is the least energy that an electron has to bring for the parts at rest, with no barrier or resonance calculated, and a negative one means that the step gives out energy. Single points in PySCF, in a triple-zeta basis with diffuse functions (quadruple zeta for CCSD(T)), on ωB97X-D3(BJ) structures, with a shared spin–orbit shift and, unless the value is vertical, zero-point energy. A member may never have been made. Each ion has the lowest form that any start reached. Other isomers weren't searched for, and may lie lower. The check that follows covers only the members that are marked as within it. On 16 measured thresholds of dissociative ionisation (of halomethanes, three hydrides and three carbonyls), ωB97M-V is off by a mean of 0.25 eV (2.1%), which passes the limit of 3% that was set beforehand, as do its trends."], "members": [{"member": "e⁻ + MgCp(OtBu) → MgCp⁺ + OtBu + 2 e⁻ (X = Cp)", "ωB97M-V": 10.65, "PBE0-D3(BJ)": 10.52, "r²SCAN-D4": 10.54, "B2GP-PLYP-D3(BJ)": 10.79}, {"member": "e⁻ + MgCl(OtBu) → MgCl⁺ + OtBu + 2 e⁻ (X = Cl)", "ωB97M-V": 11.78, "PBE0-D3(BJ)": 11.68, "r²SCAN-D4": 11.66, "B2GP-PLYP-D3(BJ)": 11.91, "CCSD(T)": 11.99}, {"member": "e⁻ + Mg(NH2)(OtBu) → Mg(NH2)⁺ + OtBu + 2 e⁻ (X = NH2, amido)", "ωB97M-V": 11.22, "PBE0-D3(BJ)": 11.12, "r²SCAN-D4": 11.11, "B2GP-PLYP-D3(BJ)": 11.36, "CCSD(T)": 11.43}, {"member": "e⁻ + Mg(OH)(OtBu) → Mg(OH)⁺ + OtBu + 2 e⁻ (X = OH, hydroxo)", "ωB97M-V": 11.49, "PBE0-D3(BJ)": 11.4, "r²SCAN-D4": 11.35, "B2GP-PLYP-D3(BJ)": 11.63, "CCSD(T)": 11.67}], "agreement": {"margin": 0.05, "all methods": {"on_each_member's_sign": {"agree": 4, "disagree": 0}, "on_each_pair's_order": {"agree": 6, "disagree": 0}}, "PBE0-D3(BJ) against ωB97M-V": {"on_each_member's_sign": {"agree": 4, "disagree": 0}, "on_each_pair's_order": {"agree": 6, "disagree": 0}, "mean_difference": -0.105, "mean_absolute_difference_as_percent_of_the_mean_size": 0.9, "mean_absolute_difference_in_changes_between_members_as_percent_of_their_mean_size": 3.3}, "r²SCAN-D4 against ωB97M-V": {"on_each_member's_sign": {"agree": 4, "disagree": 0}, "on_each_pair's_order": {"agree": 6, "disagree": 0}, "mean_difference": -0.12, "mean_absolute_difference_as_percent_of_the_mean_size": 1.1, "mean_absolute_difference_in_changes_between_members_as_percent_of_their_mean_size": 2.7}, "B2GP-PLYP-D3(BJ) against ωB97M-V": {"on_each_member's_sign": {"agree": 4, "disagree": 0}, "on_each_pair's_order": {"agree": 6, "disagree": 0}, "mean_difference": 0.137, "mean_absolute_difference_as_percent_of_the_mean_size": 1.2, "mean_absolute_difference_in_changes_between_members_as_percent_of_their_mean_size": 0.8}, "CCSD(T) against ωB97M-V": {"on_each_member's_sign": {"agree": 3, "disagree": 0}, "on_each_pair's_order": {"agree": 3, "disagree": 0}, "mean_difference": 0.2, "mean_absolute_difference_as_percent_of_the_mean_size": 1.7, "mean_absolute_difference_in_changes_between_members_as_percent_of_their_mean_size": 5.4}}}, {"quantity": "the threshold at 0 K of dissociative attachment, with the electron on what remains, in eV", "methods_and_checks": ["A threshold is the least energy that an electron has to bring for the parts at rest, with no barrier or resonance calculated, and a negative one means that the step gives out energy. Single points in PySCF, in a triple-zeta basis with diffuse functions (quadruple zeta for CCSD(T)), on ωB97X-D3(BJ) structures, with a shared spin–orbit shift and, unless the value is vertical, zero-point energy. A member may never have been made. Each ion has the lowest form that any start reached. Other isomers weren't searched for, and may lie lower. Thresholds of attachment aren't checked against measurements."], "members": [{"member": "e⁻ + MgCp(OtBu) → MgCp⁻ + OtBu (X = Cp)", "ωB97M-V": 3.17, "PBE0-D3(BJ)": 3.0, "r²SCAN-D4": 3.18, "B2GP-PLYP-D3(BJ)": 3.28}, {"member": "e⁻ + MgCl(OtBu) → MgCl⁻ + OtBu (X = Cl)", "ωB97M-V": 2.53, "PBE0-D3(BJ)": 2.35, "r²SCAN-D4": 2.49, "B2GP-PLYP-D3(BJ)": 2.68, "CCSD(T)": 2.71}, {"member": "e⁻ + Mg(NH2)(OtBu) → Mg(NH2)⁻ + OtBu (X = NH2, amido)", "ωB97M-V": 3.16, "PBE0-D3(BJ)": 2.93, "r²SCAN-D4": 3.01, "B2GP-PLYP-D3(BJ)": 3.28, "CCSD(T)": 3.26}, {"member": "e⁻ + Mg(OH)(OtBu) → Mg(OH)⁻ + OtBu (X = OH, hydroxo)", "ωB97M-V": 2.97, "PBE0-D3(BJ)": 2.76, "r²SCAN-D4": 2.86, "B2GP-PLYP-D3(BJ)": 3.12, "CCSD(T)": 3.13}], "agreement": {"margin": 0.05, "all methods": {"on_each_member's_sign": {"agree": 4, "disagree": 0}, "on_each_pair's_order": {"agree": 5, "disagree": 0, "too_close_to_tell": 1}}, "PBE0-D3(BJ) against ωB97M-V": {"on_each_member's_sign": {"agree": 4, "disagree": 0}, "on_each_pair's_order": {"agree": 5, "disagree": 0, "too_close_to_tell": 1}, "mean_difference": -0.198, "mean_absolute_difference_as_percent_of_the_mean_size": 6.7, "mean_absolute_difference_in_changes_between_members_as_percent_of_their_mean_size": 10.0}, "r²SCAN-D4 against ωB97M-V": {"on_each_member's_sign": {"agree": 4, "disagree": 0}, "on_each_pair's_order": {"agree": 5, "disagree": 0, "too_close_to_tell": 1}, "mean_difference": -0.0725, "mean_absolute_difference_as_percent_of_the_mean_size": 2.6, "mean_absolute_difference_in_changes_between_members_as_percent_of_their_mean_size": 26.1}, "B2GP-PLYP-D3(BJ) against ωB97M-V": {"on_each_member's_sign": {"agree": 4, "disagree": 0}, "on_each_pair's_order": {"agree": 5, "disagree": 0, "too_close_to_tell": 1}, "mean_difference": 0.132, "mean_absolute_difference_as_percent_of_the_mean_size": 4.5, "mean_absolute_difference_in_changes_between_members_as_percent_of_their_mean_size": 7.1}, "CCSD(T) against ωB97M-V": {"on_each_member's_sign": {"agree": 3, "disagree": 0}, "on_each_pair's_order": {"agree": 3, "disagree": 0}, "mean_difference": 0.147, "mean_absolute_difference_as_percent_of_the_mean_size": 5.1, "mean_absolute_difference_in_changes_between_members_as_percent_of_their_mean_size": 12.7}}}]}